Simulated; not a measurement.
{"formula": "Hf4FeCu3", "space_group": "Pmmm", "property": "relaxed structure and formation energy", "method": {"name": "r²SCAN", "program": "dft", "known_error": "On magnetic metals in our tests, it missed measured formation enthalpies by 0.08 eV per atom and volumes by 2% on average. Its competing phases and elements may have used any of our builds. Put on one zero, their energies agreed within 0.13 meV per atom in nine of ten, but about one magnetic run in fifty ended in another state."}, "notes": ["A learned potential took the relaxation's first steps, and DFT finished it. No distortion of lower symmetry was looked for, except any that an order of spins or orbitals brings, so the crystal may be unstable against one.", "The values with spin–orbit coupling rest on a further run, with no atom moved and the spins started along c. All the others leave it out.", "The hull is built from a list of measured and predicted phases of these elements, in the same method. Most of those were relaxed by a learned potential and then loosely by DFT, which in a few left the potential's cell as it was.", "In our tests the cohesive energies of 22 transition metals missed by 0.4 eV per atom on average, and a compound carries its elements' errors in proportion.", "The states at the Fermi level are averaged over about 0.1 eV.", "A label such as Hf1 counts that element's sites, in the structure's order.", "The formation energy is relative to hcp Hf, ferromagnetic bcc Fe and fcc Cu.", "Our list of phases has no other structure of this formula, so none was compared.", "r²SCAN puts the magnetic metals Cr, Fe and Co too low in energy beside many of their compounds, so one that has been made can seem unstable, most of all where that element is among its competing phases. In our tests, the formation energies of CoSb, Co₂P, Zr₂Co, HfCo₂, FeGe, FeSi and Cr₃Si lay about 0.1 to 0.2 eV per atom above measured ones, but those of Pt's alloys with Cr or Fe (CrPt₃, FePt, FePt₃ and Fe₃Pt) lay about as far below.", "r²SCAN can give a metal moments that are too large, or that the real one lacks, and can choose the wrong order."], "values": {"formation_energy_eV_per_atom": -0.118, "energy_above_hull_meV_per_atom": 70, "cohesive_energy_eV_per_atom": 5.34, "band_gap_eV": 0.0, "states_at_fermi_level_per_eV_per_atom": 0.83, "unenhanced_sommerfeld_coefficient_mJ_per_K2_per_mol_of_atoms": 1.95, "density_g_per_cm3": 12.07, "volume_Å3_per_atom": 16.52, "magnetic_order": "ferrimagnetic", "kind_of_order_is_decided_in_this_method": true, "net_moment_μB_per_formula_unit": 0.8, "formation_energy_with_spin_orbit_eV_per_atom": -0.125, "band_gap_with_spin_orbit_eV": 0.0, "states_at_fermi_level_with_spin_orbit_per_eV_per_atom": 0.79, "dimensions_of_bonding": 3, "is_polar": false, "nearest_neighbours_Å": {"Hf–Fe": 2.71, "Hf–Cu": 2.77}, "neighbours": {"Hf1": "4 Cu at 2.78 Å, 4 Fe at 2.78 Å and 6 Hf (4 at 3.15 and 2 at 3.21 Å)", "Hf2": "8 Cu (4 at 2.77 and 4 at 2.78 Å) and 6 Hf (2 at 3.21 and 4 at 3.26 Å)", "Hf3": "2 Fe at 2.71 Å, 6 Cu (4 at 2.78 and 2 at 2.84 Å) and 6 Hf (2 at 3.15, 2 at 3.21 and 2 at 3.26 Å)", "Fe": "8 Hf (4 at 2.71 and 4 at 2.78 Å), 2 Fe at 3.21 Å and 4 Cu at 3.21 Å", "Cu1": "8 Hf (4 at 2.78 and 4 at 2.84 Å) and 6 Cu (4 at 3.20 and 2 at 3.21 Å)", "Cu2": "8 Hf (2 at 2.77 and 6 at 2.78 Å), 4 Cu (2 at 3.20 and 2 at 3.21 Å) and 2 Fe at 3.21 Å"}, "lowest_mixture_of_other_formulas": [{"formula": "Hf7Cu10", "space_group": "Cmce", "share_of_atoms": 0.409, "formation_energy_eV_per_atom": -0.19, "structure_is_from": "the Materials Project"}, {"formula": "Hf2Cu", "space_group": "I4/mmm", "share_of_atoms": 0.404, "formation_energy_eV_per_atom": -0.153, "structure_is_from": "the Materials Project"}, {"formula": "HfFe2", "space_group": "Fd-3m", "share_of_atoms": 0.188, "formation_energy_eV_per_atom": -0.256, "structure_is_from": "the Materials Project"}], "energy_above_that_mixture_meV_per_atom": 70}, "structure": {"cell": {"a": 3.211, "b": 4.546, "c": 9.051}, "sites": [["Hf", "1a", 0, 0, 0], ["Hf", "1c", 0, 0, 0.5], ["Hf", "2r", 0, 0.5, 0.2416], ["Fe", "1f", 0.5, 0.5, 0], ["Cu", "1h", 0.5, 0.5, 0.5], ["Cu", "2s", 0.5, 0, 0.2508]], "relaxed_in": "r²SCAN", "before_relaxation": {"source": "a calculated one from the Alexandria database", "space_group": "Pmmm", "cell": {"a": 3.159, "b": 4.595, "c": 9.15}, "sites": [["Hf", "1a", 0, 0, 0], ["Hf", "1c", 0, 0, 0.5], ["Hf", "2r", 0, 0.5, 0.2368], ["Fe", "1f", 0.5, 0.5, 0], ["Cu", "1h", 0.5, 0.5, 0.5], ["Cu", "2s", 0.5, 0, 0.2532]]}}, "run_times": {"relaxation_and_ground_state": ["The learned potential PET-OMat, first guess at the structure, which DFT may not use (8 atoms): 10 s on 4 vCPUs (AMD EPYC).", "r²SCAN single point, 5 runs (8 atoms, spin-polarised): from 81 s (64 k-points) to 2.5 min (240 k-points, light settings) on 4 vCPUs (Intel Xeon), summing to 9.0 min.", "r²SCAN single point, 2 runs (16 atoms, 320 k-points, spin-polarised): 7.8 to 8.8 min each on 32 vCPUs (Intel Xeon).", "r²SCAN relaxation, 3 runs (spin-polarised): from 48 s (8 atoms, 288 k-points, 5 steps) to 4.1 min (32 atoms, 80 k-points, 4 steps) on 16 vCPUs (Intel Xeon), summing to 5.7 min.", "r²SCAN single point, 8 runs (8 atoms, light settings): from 9 s (240 k-points) to 62 s (270 k-points, spin-polarised) on 4 vCPUs (Intel Xeon), summing to 5.2 min.", "r²SCAN single point, 16 runs (spin-polarised): from 22 s (16 atoms, 112 k-points, light settings) to 2.9 min (32 atoms, 160 k-points) on 16 vCPUs (Intel Xeon), summing to 16 min.", "r²SCAN relaxation (16 atoms, 140 k-points, spin-polarised, 5 steps): 9.7 min on 16 vCPUs (Intel Xeon).", "r²SCAN relaxation (16 atoms, 140 k-points, spin-polarised, 7 steps): 26 min on 32 vCPUs (Intel Xeon).", "r²SCAN relaxation, with its SCF unconverged (16 atoms, 140 k-points, spin-polarised, 6 steps): 98 min on 16 vCPUs (Intel Xeon).", "r²SCAN single point with band energies (8 atoms, 640 k-points, bands at 294 k-points, spin-polarised): 38 s on 16 vCPUs (Intel Xeon).", "r²SCAN single point with density of states (8 atoms, 180 k-points, 1,440-point k-mesh for the density of states, spin-polarised): 31 s on 16 vCPUs (Intel Xeon).", "r²SCAN+SOC single point with density of states (8 atoms, 180 k-points, 1,440-point k-mesh for the density of states): 2.1 min on 16 vCPUs (Intel Xeon).", "Together these used 59 vCPU-hours."]}}